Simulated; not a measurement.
{"formula": "Mn3CuN", "space_group": "Pm-3m", "property": "relaxed structure and formation energy", "method": {"name": "r²SCAN", "program": "dft", "known_error": "On magnetic metals in our tests, it missed measured formation enthalpies by 0.08 eV per atom and volumes by 2% on average."}, "notes": ["A learned potential took the relaxation's first steps, and DFT finished it. No distortion of lower symmetry was looked for, except any that an order of spins or orbitals brings, so the crystal may be unstable against one.", "The hull is built from a list of measured and predicted phases of these elements, in the same method. Most of those were relaxed by a learned potential and then loosely by DFT, which in a few left the potential's cell as it was.", "In our tests the cohesive energies of 22 transition metals missed by 0.4 eV per atom on average, and a compound carries its elements' errors in proportion.", "The states at the Fermi level are averaged over about 0.1 eV.", "The formation energy is relative to antiferromagnetic δ-Mn (lower in r²SCAN than its usual form), fcc Cu and N₂ molecules.", "The relaxed crystal is itself among the listed phases, one from the Materials Project.", "r²SCAN can give a metal moments that are too large, or that the real one lacks, and can choose the wrong order.", "r²SCAN's large moments on Mn made several metals' volumes over 5% too large in our tests."], "caution": "Some of these results are doubtful; see the notes after them.", "values": {"formation_energy_eV_per_atom": -0.321, "energy_above_hull_meV_per_atom": 0, "cohesive_energy_eV_per_atom": 4.0, "band_gap_eV": 0.0, "states_at_fermi_level_per_eV_per_atom": 0.29, "unenhanced_sommerfeld_coefficient_mJ_per_K2_per_mol_of_atoms": 0.68, "density_g_per_cm3": 6.6, "volume_Å3_per_atom": 12.19, "magnetic_order": "ferromagnetic", "kind_of_order_is_decided_in_this_method": false, "net_moment_μB_per_formula_unit": 10.69, "dimensions_of_bonding": 3, "is_polar": false, "nearest_neighbours_Å": {"Mn–N": 1.97, "Mn–Cu": 2.78}, "neighbours": {"Mn": "2 N at 1.97 Å (180° apart), 8 Mn at 2.78 Å and 4 Cu at 2.78 Å", "Cu": "12 Mn at 2.78 Å [cuboctahedron]", "N": "6 Mn at 1.97 Å [NMn₆ octahedron]"}, "shortest_distances_of_other_pairs_Å": {"Cu–Cu": 3.94}, "lowest_mixture_of_other_formulas": [{"formula": "Mn4N", "space_group": "Pm-3m", "share_of_atoms": 0.4, "formation_energy_eV_per_atom": -0.31, "structure_is_from": "the Materials Project"}, {"formula": "MnCu2", "space_group": "I4/mmm", "share_of_atoms": 0.3, "formation_energy_eV_per_atom": -0.045, "structure_is_by_analogy": true}, {"formula": "Mn3N2", "space_group": "I4/mmm", "share_of_atoms": 0.3, "formation_energy_eV_per_atom": -0.585, "structure_is_from": "the Materials Project"}], "energy_above_that_mixture_meV_per_atom": -9}, "structure": {"cell": {"a": 3.936}, "sites": [["Mn", "3c", 0, 0.5, 0.5], ["Cu", "1a", 0, 0, 0], ["N", "1b", 0.5, 0.5, 0.5]], "relaxed_in": "r²SCAN", "before_relaxation": {"source": "a calculated one from the Materials Project", "space_group": "Pm-3m", "cell": {"a": 3.829}, "sites": [["Mn", "3c", 0, 0.5, 0.5], ["Cu", "1a", 0, 0, 0], ["N", "1b", 0.5, 0.5, 0.5]]}}, "measured": ["The measured Curie temperature is 143 K, where the cubic crystal also turns tetragonal (quoted by Iikubo et al., Physical Review B, 2008)."], "notes_on_the_results": {"notes": ["Learned potentials relaxed some other structures of this formula and put them higher, and DFT didn't calculate them, so one may still be lower.", "The magnetic order is undecided, since the lowest states are too close to rank with confidence.", "Its electrons could fill whole bands, but these overlap the next by at least 1.15 eV."]}, "run_times": {"relaxation_and_ground_state": ["r²SCAN single point, 9 runs (spin-polarised): from 4 s (5 atoms, 256 k-points) to 19 s (10 atoms, 432 k-points, light settings) on 4 vCPUs (AMD EPYC), summing to 1.7 min.", "r²SCAN single point (10 atoms, 1,024 k-points, spin-polarised): 25 s on 16 vCPUs (Intel Xeon).", "r²SCAN relaxation (5 atoms, 686 k-points, spin-polarised, 9 steps): 49 s on 4 vCPUs (AMD EPYC).", "r²SCAN relaxation (10 atoms, 294 k-points, spin-polarised, 6 steps): 61 s on 16 vCPUs (Intel Xeon).", "r²SCAN single point with band energies (5 atoms, 2,048 k-points, bands at 140 k-points, spin-polarised): 38 s on 4 vCPUs (Intel Xeon).", "Together these used 35 vCPU-minutes."]}}